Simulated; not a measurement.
{"material": "I4/mmm In(110) on P2₁/c La₂SiO₅(10-1)", "family": "metals on semiconductors and insulators", "design": {"substrate": "La2SiO5", "film": "In", "fit": 1}, "method": "One abrupt interface between two stoichiometric slabs in vacuum, at 0 K, with the film strained to the substrate. Indices are on the axes of each space group's standard setting. Each crystal was relaxed beforehand in r²SCAN+rVV10 in VASP. The learned potential PET-MAD ranked its faces and endings, and with D3 chose the arrangement, and but for magnetic metals and some other magnets set the film's thinning and inner displacements and each slab's far face, which DFT holds as they are. r²SCAN+rVV10 in our DFT code (PAW, 480 eV, dipole correction) relaxed up to 6 Å on each side of the interface, and the same atoms of each slab alone, for up to three pairs of endings. The values are those of the pair with the highest work of separation less the cost of its two cuts, which is the potential's less what the bare slabs gain in DFT. Band edges are those of the unstrained bulk crystals in HSE06, plus any spin–orbit shift from r²SCAN in VASP, lined up by the atoms' potentials in each slab's middle, and followed to the interface along any field there.", "check_against_measurements": {"summary": "The barriers were compared with published measurements on 249 pairs, whatever face was measured and with a pair's two barriers related by its measured gap, and were 0.45 eV off for electrons and 0.53 for holes (root mean square), with the largest misses on wide gaps. Their differences between two substrates under one metal beat predicting none, though for electrons only narrowly without the gaps of over 5 eV, but those between two metals on one substrate didn't: they were 0.44 eV off against 0.38, though 70% of those measured at 0.2 eV or more had the right sign. The works were compared with those of 62 pairs, mostly from liquid drops on ceramics or glass and then raised by 28% (the median by which the solid metals' calculated surface energies exceed their liquids' measured surface tensions), and were 0.76 J/m² too high on average, most of all on nitrides, SiC and diamond, and their differences were worse than predicting none (1.04 against 0.54 J/m²). The dipole is unchecked. Where two metals' barriers were calculated to differ by 0.65 eV or more, the measured difference was typically a third of that, so a ranking of metals is the calculation's, and may not hold in real contacts. The 25 electron barriers that were calculated at 0.6 eV or less, with 1.5 eV or more for holes, were 0.5 eV too low on average. About a fifth of the library was added after this comparison: most of its magnets, ordered alloys and semimetals, every crystal of over 24 atoms, and those with Pr, Nd or a noble gas. Eleven electron barriers with those metals, seven of them Cr's, were then 0.77 eV off, or 0.43 without Cr on BN, which was 2.2 eV too low. Three more were stopped unfinished.", "properties": {"electron barrier": {"bar": "missed, with an error in a change of substrate of 0.63 eV, against a bar of 0.40 and 1.31 for predicting no change", "least_change_taken_as_resolved": "0.65 eV"}, "hole barrier": {"bar": "missed, with an error in a change of substrate of 0.80 eV, against a bar of 0.40 and 1.71 for predicting no change", "least_change_taken_as_resolved": "0.8 eV"}}, "failed": {"a barrier's change between two metals on one substrate": "an error of 0.44 eV, against a bar of 0.40 and 0.38 for predicting no change", "work of separation": "an error in a change of 1.04 J/m², against a bar of 0.45 and 0.54 for predicting no change"}}, "warnings": ["Only those faces of La₂SiO₅ that have small cells were tried, so it may have one of lower energy.", "Nothing tests how far the two crystals would react in time, or whether this interface could be grown. Other faces, endings or oxygen contents can give very different values."], "caution": "Some of these results are doubtful; see the notes after them.", "substrate": {"formula": "La2SiO5", "space_group": "P2_1/c", "face": "(10-1)", "cells_in_the_ending": 1, "outer_planes_before_relaxing": "O₂, O₃ at 0.4 Å, La₂Si at 1.0 Å, La₂Si at 1.3 Å", "on_the_relaxed_bare_face": "each element's outermost atom lies at a depth of 0.0 Å for O, 0.9 Å for La and 1.0 Å for Si", "hse06_gap_eV": 6.24, "r2scan_rvv10_gap_without_spin_orbit_coupling_eV": 5.07, "spin_orbit_coupling_included": true, "bare_ionisation_energy_eV": 6.96, "bare_electron_affinity_eV": 0.72}, "film": {"formula": "In", "space_group": "I4/mmm", "face": "(110)", "cells_in_the_ending": 1, "outer_planes_before_relaxing": "In, In at 2.3 Å", "note": "The lattice lengths are the unstrained crystal's, and the bare levels the strained film's.", "bare_work_function_eV": 4.18}, "fit": "13 cells of In(110) on 2 of La₂SiO₅(10-1), with [1-13] along [010], in 145.3 Å² and 257 atoms; the film is strained by +4.3% and −2.9% in the plane and −1.0% along its normal", "values": {"electron_barrier_eV": 2.51, "hole_barrier_eV": 3.73, "work_of_separation_J_per_m2": 0.56, "shortest_distance_across_A": 2.29, "interface_dipole_eV": 0.95}, "standard_errors": {}, "definitions": {"electron_barrier_eV": "The substrate's conduction edge less the Fermi level.", "hole_barrier_eV": "The Fermi level less the substrate's valence edge.", "work_of_separation_J_per_m2": "The energy to part the interface into two relaxed slabs, with the film still strained.", "shortest_distance_across_A": "The shortest distance between an atom of the substrate and one of the film.", "interface_dipole_eV": "How far joining raises the film's levels against the substrate's, from where a common vacuum level puts them."}, "search": ["the learned potential PET-MAD, with D3's dispersion, relaxed 32 placings, and has a work of separation of 0.56 J/m² for this one", "La₂SiO₅ ends, before relaxing and in one cell of its face, in O₂, O₃ at 0.4 Å, La₂Si at 1.0 Å, La₂Si at 1.3 Å"], "other_endings": [], "bonding": "shortest distance across 2.29 Å (In–O, the film's atom first); contacts within 1.17 times their covalent radii and 0.7 Å of both atoms' shortest: In–O 2.8 per nm² at 2.29–2.39 Å, In–La 8.3 per nm² at 3.57–4.00 Å", "structure": {"cell_A": [[7.502, 0.0, 0.0], [0.0, 19.363, 0.0], [0.0, 0.0, 43.2]], "symbols": "O O O O O La La Si Si La La O O O O O O O O O O La La Si Si La La O O O O O O O O O O La La Si Si La La O O O O O O O O O O La La Si Si La La O O O O O O O O O O La La Si Si La La O O O O O O O O O O La La Si Si La La O O O O O O O O O O La La Si Si La La O O O O O O O O O O La La Si Si La La O O O O O O O O O O La La Si Si La La O O O O O O O O O O La La Si Si La La O O O O O O O O O O La La Si Si La La O O O O O O O O O O La La Si Si La La O O O O O In In In In In In In In In In In In In In In In In In In In In In In In In In In In In In In In In In In In In In In In In In In In In In In In In In In In In In In In In In In In In In In In In", "substrate_atoms": 192, "positions_from_the_learned_potential_A": [[0.63, 5.78, 6.81], [3.93, 2.33, 7.08], [2.77, 9.48, 7.23], [5.67, 4.46, 7.36], [6.58, 9.47, 7.46], [2.7, 4.43, 7.65], [0.91, 8.07, 7.73], [6.99, 5.23, 7.85], [3.11, 1.22, 7.94], [4.74, 8.19, 8.14], [6.19, 2.09, 8.12], [2.89, 6.65, 8.43], [1.83, 2.0, 8.54], [6.57, 6.59, 8.7], [0.35, 4.16, 8.75], [4.26, 0.77, 9.06], [3.22, 4.27, 9.93], [7.19, 0.87, 10.23], [0.99, 8.15, 10.23], [5.61, 2.99, 10.39], [4.7, 7.98, 10.48], [1.1, 2.95, 10.74], [2.81, 6.58, 10.87], [4.33, 3.73, 11.02], [0.56, 9.49, 11.09], [6.57, 6.62, 11.23], [4.9, 0.58, 11.36], [0.97, 5.25, 11.64], [1.84, 0.55, 11.72], [4.74, 5.08, 11.85], [3.47, 2.67, 11.92], [6.97, 8.92, 12.18], [0.53, 2.81, 13.12], [4.03, 9.06, 13.38], [2.76, 6.65, 13.45], [5.65, 1.49, 13.58], [6.55, 6.49, 13.66], [2.6, 1.5, 13.95], [0.94, 5.1, 14.07], [6.92, 2.26, 14.2], [3.17, 8.0, 14.29], [4.69, 5.16, 14.42], [6.35, 8.77, 14.53], [2.8, 3.77, 14.82], [1.89, 8.77, 14.9], [6.51, 3.61, 15.04], [0.28, 1.21, 15.11], [4.28, 7.45, 15.37], [3.22, 1.35, 16.3], [7.22, 7.59, 16.56], [0.99, 5.19, 16.63], [5.61, 0.03, 16.77], [4.7, 5.03, 16.85], [1.15, 0.03, 17.14], [2.82, 3.64, 17.25], [4.34, 0.79, 17.38], [0.58, 6.54, 17.47], [6.57, 3.7, 17.6], [4.91, 7.3, 17.72], [0.95, 2.31, 18.0], [1.86, 7.31, 18.09], [4.74, 2.14, 18.22], [3.47, 9.42, 18.29], [6.97, 5.98, 18.55], [0.53, 9.56, 19.49], [4.04, 6.1, 19.75], [2.8, 3.7, 19.84], [5.65, 8.26, 19.96], [6.56, 3.55, 20.04], [2.61, 8.23, 20.3], [0.95, 2.17, 20.42], [6.94, 8.99, 20.58], [3.19, 5.05, 20.68], [4.71, 2.23, 20.79], [6.39, 5.83, 20.9], [2.83, 0.82, 21.19], [1.9, 5.78, 21.29], [6.53, 0.66, 21.44], [0.3, 7.89, 21.41], [4.3, 4.52, 21.77], [3.24, 8.0, 22.59], [7.26, 4.67, 22.91], [0.98, 2.22, 22.95], [5.65, 6.72, 23.13], [4.69, 2.15, 23.24], [1.23, 6.8, 23.52], [2.83, 0.67, 23.55], [4.4, 7.57, 23.68], [0.57, 3.57, 23.8], [6.57, 0.78, 23.98], [4.93, 4.38, 24.08], [0.96, 9.02, 24.07], [1.9, 4.25, 24.43], [4.79, 9.01, 24.31], [3.56, 6.57, 24.67], [6.92, 3.05, 24.84], [0.63, 15.47, 6.81], [3.93, 12.01, 7.08], [2.77, 19.16, 7.23], [5.67, 14.14, 7.36], [6.58, 19.15, 7.46], [2.7, 14.11, 7.65], [0.91, 17.75, 7.73], [6.99, 14.91, 7.85], [3.11, 10.9, 7.94], [4.74, 17.87, 8.14], [6.19, 11.77, 8.12], [2.89, 16.33, 8.43], [1.83, 11.68, 8.54], [6.57, 16.27, 8.7], [0.35, 13.84, 8.75], [4.26, 10.45, 9.06], [3.22, 13.95, 9.93], [7.19, 10.56, 10.23], [0.99, 17.84, 10.23], [5.61, 12.68, 10.39], [4.7, 17.66, 10.48], [1.1, 12.64, 10.74], [2.81, 16.26, 10.87], [4.33, 13.41, 11.02], [0.56, 19.17, 11.09], [6.57, 16.3, 11.23], [4.9, 10.26, 11.36], [0.97, 14.93, 11.64], [1.84, 10.23, 11.72], [4.74, 14.76, 11.85], [3.47, 12.35, 11.92], [6.97, 18.6, 12.18], [0.53, 12.5, 13.12], [4.03, 18.74, 13.38], [2.76, 16.34, 13.45], [5.65, 11.17, 13.58], [6.55, 16.17, 13.66], [2.6, 11.18, 13.95], [0.94, 14.78, 14.07], [6.92, 11.94, 14.2], [3.17, 17.69, 14.29], [4.69, 14.84, 14.42], [6.35, 18.45, 14.53], [2.8, 13.45, 14.82], [1.89, 18.45, 14.9], [6.51, 13.29, 15.04], [0.28, 10.89, 15.11], [4.28, 17.13, 15.37], [3.22, 11.03, 16.3], [7.22, 17.27, 16.56], [0.99, 14.87, 16.63], [5.61, 9.71, 16.77], [4.7, 14.71, 16.85], [1.15, 9.71, 17.14], [2.82, 13.32, 17.25], [4.34, 10.48, 17.38], [0.58, 16.22, 17.47], [6.57, 13.38, 17.6], [4.91, 16.98, 17.72], [0.95, 11.99, 18.0], [1.86, 16.99, 18.09], [4.74, 11.83, 18.22], [3.47, 19.1, 18.29], [6.97, 15.67, 18.55], [0.53, 19.24, 19.49], [4.03, 15.78, 19.75], [2.8, 13.37, 19.85], [5.66, 17.93, 19.97], [6.56, 13.23, 20.05], [2.61, 17.9, 20.3], [0.95, 11.84, 20.43], [6.94, 18.68, 20.59], [3.18, 14.73, 20.67], [4.72, 11.9, 20.82], [6.38, 15.51, 20.92], [2.83, 10.5, 21.21], [1.88, 15.47, 21.26], [6.54, 10.32, 21.46], [0.31, 17.63, 21.48], [4.29, 14.21, 21.77], [3.2, 17.7, 22.62], [7.22, 14.34, 22.94], [0.96, 11.91, 22.97], [5.6, 16.41, 23.12], [4.73, 11.86, 23.25], [1.25, 16.39, 23.51], [2.83, 10.35, 23.58], [4.37, 17.24, 23.72], [0.64, 13.29, 23.79], [6.63, 10.46, 24.02], [4.82, 14.07, 24.1], [0.99, 18.7, 24.32], [1.99, 14.03, 24.23], [4.78, 18.68, 24.34], [3.52, 16.21, 24.66], [7.07, 12.78, 24.96], [7.22, 13.51, 36.39], [6.65, 11.28, 34.07], [7.22, 13.51, 31.76], [6.66, 11.35, 29.5], [0.05, 13.18, 27.15], [1.45, 10.53, 36.39], [0.87, 8.3, 34.07], [1.45, 10.53, 31.76], [0.88, 8.32, 29.43], [1.48, 10.27, 27.13], [2.61, 15.0, 36.39], [2.03, 12.77, 34.07], [2.61, 14.99, 31.76], [2.33, 12.76, 29.43], [2.41, 15.46, 26.82], [4.34, 12.02, 36.39], [3.76, 9.79, 34.07], [4.34, 12.02, 31.76], [3.76, 9.75, 29.48], [4.27, 11.7, 27.02], [6.07, 9.04, 36.39], [5.49, 6.81, 34.07], [6.07, 9.04, 31.76], [5.53, 6.86, 29.58], [5.96, 9.02, 27.28], [0.3, 6.06, 36.39], [7.22, 3.83, 34.07], [0.3, 6.06, 31.76], [7.4, 3.65, 29.14], [0.04, 6.26, 27.01], [2.03, 3.08, 36.39], [1.45, 0.85, 34.07], [2.03, 3.08, 31.76], [1.47, 0.78, 29.53], [2.03, 3.69, 26.67], [3.18, 7.55, 36.39], [2.61, 5.32, 34.07], [3.18, 7.55, 31.76], [2.42, 5.43, 29.47], [3.19, 7.35, 26.88], [4.91, 4.57, 36.39], [4.34, 2.34, 34.07], [4.92, 4.57, 31.76], [4.38, 2.35, 29.65], [4.87, 4.65, 27.61], [6.64, 1.59, 36.39], [6.07, 18.72, 34.07], [6.65, 1.59, 31.76], [5.97, 18.17, 29.24], [6.6, 1.15, 27.51], [0.87, 17.98, 36.39], [0.3, 15.75, 34.07], [0.88, 17.97, 31.76], [0.3, 15.59, 29.63], [1.22, 18.52, 26.57], [3.76, 0.1, 36.39], [3.18, 17.24, 34.07], [3.76, 0.1, 31.76], [3.07, 17.25, 29.35], [3.56, 1.07, 27.06], [5.49, 16.49, 36.39], [4.91, 14.26, 34.07], [5.49, 16.48, 31.76], [4.81, 14.44, 28.45], [6.76, 16.19, 26.78]], "relaxed_positions_A": [[0.63, 5.78, 6.81], [3.93, 2.33, 7.08], [2.77, 9.48, 7.23], [5.67, 4.46, 7.36], [6.58, 9.47, 7.46], [2.7, 4.43, 7.65], [0.91, 8.07, 7.73], [6.99, 5.23, 7.85], [3.11, 1.22, 7.94], [4.74, 8.19, 8.14], [6.19, 2.09, 8.12], [2.89, 6.65, 8.43], [1.83, 2.0, 8.54], [6.57, 6.59, 8.7], [0.35, 4.16, 8.75], [4.26, 0.77, 9.06], [3.22, 4.27, 9.93], [7.19, 0.87, 10.23], [0.99, 8.15, 10.23], [5.61, 2.99, 10.39], [4.7, 7.98, 10.48], [1.1, 2.95, 10.74], [2.81, 6.58, 10.87], [4.33, 3.73, 11.02], [0.56, 9.49, 11.09], [6.57, 6.62, 11.23], [4.9, 0.58, 11.36], [0.97, 5.25, 11.64], [1.84, 0.55, 11.72], [4.74, 5.08, 11.85], [3.47, 2.67, 11.92], [6.97, 8.92, 12.18], [0.53, 2.81, 13.12], [4.03, 9.06, 13.38], [2.76, 6.65, 13.45], [5.65, 1.49, 13.58], [6.55, 6.49, 13.66], [2.6, 1.5, 13.95], [0.94, 5.1, 14.07], [6.92, 2.26, 14.2], [3.17, 8.0, 14.29], [4.69, 5.16, 14.42], [6.35, 8.77, 14.53], [2.8, 3.77, 14.82], [1.89, 8.77, 14.9], [6.51, 3.61, 15.04], [0.28, 1.21, 15.11], [4.28, 7.45, 15.37], [3.22, 1.35, 16.3], [7.22, 7.59, 16.56], [0.99, 5.19, 16.63], [5.61, 0.03, 16.77], [4.7, 5.03, 16.85], [1.15, 0.03, 17.14], [2.82, 3.64, 17.25], [4.34, 0.79, 17.38], [0.58, 6.54, 17.47], [6.57, 3.7, 17.6], [4.91, 7.3, 17.72], [0.95, 2.31, 18.0], [1.86, 7.31, 18.09], [4.74, 2.14, 18.22], [3.47, 9.42, 18.29], [6.97, 5.98, 18.55], [0.53, 9.56, 19.49], [4.03, 6.11, 19.75], [2.78, 3.71, 19.84], [5.64, 8.25, 19.96], [6.56, 3.54, 20.03], [2.6, 8.23, 20.31], [0.95, 2.16, 20.43], [6.93, 9.0, 20.58], [3.18, 5.06, 20.67], [4.7, 2.24, 20.79], [6.38, 5.84, 20.9], [2.83, 0.82, 21.19], [1.9, 5.81, 21.28], [6.52, 0.67, 21.44], [0.3, 7.9, 21.42], [4.29, 4.53, 21.76], [3.25, 8.01, 22.6], [7.26, 4.68, 22.9], [0.98, 2.23, 22.95], [5.66, 6.72, 23.15], [4.67, 2.16, 23.25], [1.23, 6.8, 23.53], [2.83, 0.66, 23.55], [4.41, 7.57, 23.69], [0.56, 3.58, 23.79], [6.57, 0.79, 23.98], [4.91, 4.39, 24.08], [0.95, 9.04, 24.09], [1.88, 4.29, 24.41], [4.81, 9.0, 24.35], [3.56, 6.57, 24.68], [6.92, 3.06, 24.83], [0.63, 15.47, 6.81], [3.93, 12.01, 7.08], [2.77, 19.16, 7.23], [5.67, 14.14, 7.36], [6.58, 19.15, 7.46], [2.7, 14.11, 7.65], [0.91, 17.75, 7.73], [6.99, 14.91, 7.85], [3.11, 10.9, 7.94], [4.74, 17.87, 8.14], [6.19, 11.77, 8.12], [2.89, 16.33, 8.43], [1.83, 11.68, 8.54], [6.57, 16.27, 8.7], [0.35, 13.84, 8.75], [4.26, 10.45, 9.06], [3.22, 13.95, 9.93], [7.19, 10.56, 10.23], [0.99, 17.84, 10.23], [5.61, 12.68, 10.39], [4.7, 17.66, 10.48], [1.1, 12.64, 10.74], [2.81, 16.26, 10.87], [4.33, 13.41, 11.02], [0.56, 19.17, 11.09], [6.57, 16.3, 11.23], [4.9, 10.26, 11.36], [0.97, 14.93, 11.64], [1.84, 10.23, 11.72], [4.74, 14.76, 11.85], [3.47, 12.35, 11.92], [6.97, 18.6, 12.18], [0.53, 12.5, 13.12], [4.03, 18.74, 13.38], [2.76, 16.34, 13.45], [5.65, 11.17, 13.58], [6.55, 16.17, 13.66], [2.6, 11.18, 13.95], [0.94, 14.78, 14.07], [6.92, 11.94, 14.2], [3.17, 17.69, 14.29], [4.69, 14.84, 14.42], [6.35, 18.45, 14.53], [2.8, 13.45, 14.82], [1.89, 18.45, 14.9], [6.51, 13.29, 15.04], [0.28, 10.89, 15.11], [4.28, 17.13, 15.37], [3.22, 11.03, 16.3], [7.22, 17.27, 16.56], [0.99, 14.87, 16.63], [5.61, 9.71, 16.77], [4.7, 14.71, 16.85], [1.15, 9.71, 17.14], [2.82, 13.32, 17.25], [4.34, 10.48, 17.38], [0.58, 16.22, 17.47], [6.57, 13.38, 17.6], [4.91, 16.98, 17.72], [0.95, 11.99, 18.0], [1.86, 16.99, 18.09], [4.74, 11.83, 18.22], [3.47, 19.1, 18.29], [6.97, 15.67, 18.55], [0.53, 19.24, 19.49], [4.03, 15.79, 19.74], [2.78, 13.38, 19.83], [5.65, 17.93, 19.97], [6.56, 13.23, 20.04], [2.59, 17.9, 20.31], [0.95, 11.83, 20.44], [6.93, 18.68, 20.58], [3.17, 14.74, 20.66], [4.72, 11.91, 20.81], [6.37, 15.51, 20.92], [2.83, 10.51, 21.21], [1.88, 15.5, 21.25], [6.53, 10.33, 21.46], [0.3, 17.63, 21.48], [4.28, 14.21, 21.76], [3.2, 17.71, 22.63], [7.22, 14.35, 22.92], [0.98, 11.92, 22.96], [5.6, 16.41, 23.12], [4.72, 11.86, 23.24], [1.25, 16.4, 23.51], [2.84, 10.34, 23.57], [4.37, 17.25, 23.72], [0.64, 13.3, 23.78], [6.63, 10.47, 24.02], [4.81, 14.07, 24.09], [0.97, 18.71, 24.33], [1.98, 14.06, 24.24], [4.78, 18.69, 24.36], [3.53, 16.21, 24.66], [7.08, 12.79, 24.94], [7.3, 13.62, 36.54], [6.72, 11.38, 34.21], [7.3, 13.61, 31.91], [6.7, 11.44, 29.6], [0.25, 13.14, 27.12], [1.53, 10.64, 36.54], [0.95, 8.4, 34.21], [1.53, 10.63, 31.91], [0.88, 8.29, 29.51], [1.5, 10.23, 27.2], [2.68, 15.11, 36.54], [2.11, 12.87, 34.21], [2.68, 15.1, 31.91], [2.47, 12.87, 29.52], [2.52, 15.61, 26.88], [4.41, 12.13, 36.54], [3.84, 9.89, 34.21], [4.42, 12.12, 31.91], [3.75, 9.86, 29.61], [4.28, 11.65, 27.03], [6.14, 9.15, 36.54], [5.57, 6.92, 34.21], [6.15, 9.14, 31.91], [5.54, 6.83, 29.7], [5.93, 8.99, 27.37], [0.37, 6.17, 36.54], [7.3, 3.94, 34.21], [0.38, 6.16, 31.91], [7.41, 3.54, 29.18], [-0.03, 6.27, 27.1], [2.11, 3.19, 36.54], [1.53, 0.96, 34.21], [2.11, 3.19, 31.91], [1.42, 0.8, 29.64], [1.96, 3.74, 26.67], [3.26, 7.66, 36.54], [2.68, 5.43, 34.21], [3.26, 7.65, 31.91], [2.39, 5.46, 29.56], [3.2, 7.3, 26.92], [4.99, 4.68, 36.54], [4.41, 2.45, 34.21], [4.99, 4.67, 31.91], [4.37, 2.4, 29.75], [4.81, 4.58, 27.65], [6.72, 1.7, 36.54], [6.15, 18.83, 34.21], [6.72, 1.7, 31.91], [6.03, 17.97, 29.24], [6.43, 1.05, 27.54], [0.95, 18.08, 36.54], [0.37, 15.85, 34.21], [0.95, 18.08, 31.91], [0.4, 15.48, 29.63], [1.15, 18.5, 26.59], [3.84, 0.21, 36.54], [3.26, 17.34, 34.21], [3.84, 0.21, 31.91], [3.04, 17.43, 29.4], [3.43, 1.03, 27.2], [5.57, 16.59, 36.54], [4.99, 14.36, 34.21], [5.57, 16.59, 31.91], [4.88, 14.35, 28.34], [6.72, 16.15, 26.77]], "largest_force_eV_per_A": 0.051}, "notes_on_the_results": {"known_limit": "Against measurements of liquid metals on crystals with a gap, this method's works of separation did worse than predicting no change. They are those of ideal, clean faces, and can be many times the measured ones, above all on diamond, SiC and nitrides. ", "warnings": ["The joined cell has rearranged, moving an atom of In in In by 1.3 Å, and another search could end elsewhere.", "The calculated cell of In differs in shape from its measured one by over 5%, so the fit and the strains may not be the real crystal's."]}, "run_times": ["structure search with the learned potential PET-MAD and D3 (257 atoms): 987 s on 16 vCPUs (AMD EPYC).", "r²SCAN+rVV10 potentials and edges of a bulk crystal in our DFT code (32 atoms): 19 s on 16 vCPUs (Intel Xeon).", "HSE06 band edges of a bulk crystal in our DFT code (32 atoms): 12 s on 60 vCPUs (AMD EPYC).", "r²SCAN+rVV10 relaxation of a slab in our DFT code, 3 runs (65 to 257 atoms): 83 to 839 s each on 16 vCPUs (AMD EPYC, Intel Xeon).", "r²SCAN+rVV10 single point of a slab in our DFT code (257 atoms): 316 s on 60 vCPUs (Intel Xeon).", "r²SCAN+rVV10 single point of a slab in our DFT code, 2 runs (65 to 192 atoms): 63 to 541 s each on 16 vCPUs (Intel Xeon)."]}